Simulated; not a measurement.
{"formula": "Cs2PoCl6", "space_group": "Fm-3m", "property": "band gap", "method": {"name": "HSE06, without phonons or spin–orbit coupling, but for the values that name the coupling", "program": "dft", "known_error": "We have no test against measurement on compounds of Po or At, and in our tests on 56 of Tl, Pb or Bi, HSE06 without spin–orbit coupling missed the measured gap by 0.5 eV on average, and was usually too wide."}, "notes": ["The change that spin–orbit coupling makes to the gap is from HSE06 made self-consistent with it.", "In our tests on 16 gaps under 4 eV, HSE06 with the coupling was 0.2 eV narrower than measured on average, and it can be 1 eV narrower in an ionic crystal.", "The remaining notes are on the crystal's structure and ground state.", "Nearly all the compounds of Po from which the hull is built are copies of like elements' compounds, so a missing competing phase is likelier than usual."], "structure": {"cell": {"a": 10.457}, "sites": [["Cs", "8c", 0.25, 0.25, 0.25], ["Po", "4a", 0, 0, 0], ["Cl", "24e", 0.2493, 0, 0]], "relaxed_in": "r²SCAN+rVV10", "starting_structure": "a calculated one, made by putting other elements into a structure from the Materials Project or the Crystallography Open Database, with its cell estimated from like compounds, by learned potentials and a fit to DFT's volumes"}, "values": {"band_gap_eV": 4.03, "gap_type": "indirect", "valence_top_at": "W", "conduction_bottom_at": "L", "least_direct_gap_eV": 4.26, "least_direct_gap_at": "L", "band_gap_with_spin_orbit_eV": 2.94, "least_direct_gap_with_spin_orbit_eV": 3.29}, "ground_state": {"method": "r²SCAN+rVV10", "program": "dft", "energy_above_hull_meV_per_atom": 0, "band_gap_eV": 3.51, "band_gap_with_spin_orbit_eV": 2.47, "magnetic_order": "none"}, "run_times": {"this_property": ["HSE06 single point with band energies (9 atoms, 16 k-points, bands at 2 k-points): 20 s on 16 vCPUs (Intel Xeon).", "HSE06+SOC single point with band energies (9 atoms, 16 k-points, bands at 2 k-points): 2.3 min on 16 vCPUs (Intel Xeon).", "Together these used 42 vCPU-minutes."]}}